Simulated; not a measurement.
{"formula": "Ba2AlSbSe5", "space_group": "Cmc2_1", "property": "electronic permittivity and Born charges", "method": {"name": "HSE06 perturbation theory, with the ions held, on the structure from r²SCAN+rVV10", "program": "dft", "known_error": "In our tests of HSE06 on 19 crystals without moments, the electronic permittivity was typically 2% from the measured one, and at worst 35% too low."}, "notes": ["The indices and the reflectance, at normal incidence, hold well below the gap and above the vibrations, and the polarisability is by Clausius and Mossotti's relation. A single permittivity is a mean over directions, and the single index and the reflectance follow from the mean electronic permittivity. The principal indices are listed lowest first, and the birefringence is their spread.", "Tensors have x along a and y in the plane of a and b, and a Born tensor is that of the atom at its site's listed position, with a row for each direction of the field. An element's sites are numbered in the structure's order.", "The structure's stability wasn't tested in HSE06.", "The values leave out spin–orbit coupling.", "The remaining notes are on the crystal's structure and ground state.", "The gap in r²SCAN+rVV10 is typically 20 to 30% too narrow, by our tests."], "caution": "Some of these results are doubtful; see the notes after them.", "structure": {"cell": {"a": 4.199, "b": 18.597, "c": 13.451}, "sites": [["Ba", "4a", 0, 0.1157, 0], ["Ba", "4a", 0, 0.1297, 0.3587], ["Al", "4a", 0, 0.4472, 0.2663], ["Sb", "4a", 0, 0.2039, 0.6548], ["Se", "4a", 0, 0.0251, 0.6747], ["Se", "4a", 0, 0.291, 0.0149], ["Se", "4a", 0, 0.3207, 0.3102], ["Se", "4a", 0, 0.3435, 0.6776], ["Se", "4a", 0, 0.494, 0.9211]], "relaxed_in": "r²SCAN+rVV10", "starting_structure": "a calculated one from the Alexandria database"}, "values": {"electronic_permittivity": 6.95, "refractive_index": 2.64, "principal_refractive_indices": [2.507, 2.561, 2.83], "birefringence": 0.323, "reflectance_below_the_gap": 0.203, "electronic_polarisability_Å3_per_formula_unit": 41.7, "electronic_permittivity_tensor": [[8.01, 0, 0], [0, 6.56, 0], [0, 0, 6.28]], "born_charges_e": [{"site": "Ba1", "mean": 2.82, "tensor": [[2.43, 0, 0], [0, 2.79, 0.34], [0, 0.55, 3.22]]}, {"site": "Ba2", "mean": 2.85, "tensor": [[2.62, 0, 0], [0, 3.0, -0.38], [0, 0.27, 2.92]]}, {"site": "Al", "mean": 2.35, "tensor": [[2.92, 0, 0], [0, 2.43, 0.15], [0, 0.66, 1.7]]}, {"site": "Sb", "mean": 4.54, "tensor": [[7.09, 0, 0], [0, 3.5, -0.52], [0, -0.38, 3.01]]}, {"site": "Se1", "mean": -2.23, "tensor": [[-2.71, 0, 0], [0, -2.62, -0.04], [0, -0.04, -1.34]]}, {"site": "Se2", "mean": -2.96, "tensor": [[-4.85, 0, 0], [0, -1.26, 0.18], [0, 0.13, -2.79]]}, {"site": "Se3", "mean": -2.96, "tensor": [[-3.84, 0, 0], [0, -2.3, -0.35], [0, -0.44, -2.75]]}, {"site": "Se4", "mean": -2.26, "tensor": [[-1.73, 0, 0], [0, -3.01, -0.25], [0, -0.05, -2.03]]}, {"site": "Se5", "mean": -2.14, "tensor": [[-1.94, 0, 0], [0, -2.54, -0.09], [0, 0.18, -1.95]]}]}, "ground_state": {"method": "r²SCAN+rVV10", "program": "dft", "energy_above_hull_meV_per_atom": 13, "magnetic_order": "none"}, "notes_on_the_results": {"notes": ["Those differ slightly, which adds to the error of any difference between the runs, and can by itself fail a check.", "The field's first k-mesh was too coarse, so HSE06's response is from a finer one."]}, "run_times": {"this_property": ["HSE06 single point (18 atoms, 10 k-points): 47 s on 16 vCPUs (Intel Xeon).", "HSE06 DFPT permittivity and Born charges with their ground state (18 atoms, 10 k-points): 15 min on 32 vCPUs (Intel Xeon).", "r²SCAN DFPT permittivity and Born charges with their ground state (18 atoms, 10 k-points): 2.8 min on 16 vCPUs (Intel Xeon).", "r²SCAN DFPT permittivity and Born charges with their ground state (18 atoms, 40 k-points, further k-points of its own for the field's response): 2.3 min on 16 vCPUs (Intel Xeon).", "HSE06 DFPT permittivity and Born charges with their ground state (18 atoms, 60 k-points, further k-points of its own for the field's response): 14 min on 32 vCPUs (Intel Xeon).", "Together these used 17 vCPU-hours."]}}